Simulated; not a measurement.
{"formula": "BaAg8Al4", "space_group": "I4/mmm", "property": "Bader charges", "method": {"name": "r²SCAN, with Bader's analysis of the density", "program": "our DFT code", "known_error": "In our tests on over 100 crystals, our DFT code's and VASP's mean charges of an element differed by 0.01 e in the median, and by about 0.3 e at most, in perchlorates, where our DFT code's match a calculation with all the electrons."}, "notes": ["Sites are numbered by element in the order of the structure's list, and are given only where an element's atoms differ by 0.05 e or more.", "A Bader charge is not an oxidation state: in a salt it's usually smaller, and in an alloy it also counts how the atoms share the space.", "Our own script averages the atoms' charges, and gives any maximum of the density on a bond between two like atoms of a non-metal or metalloid to those atoms.", "Electrons between the atoms, as in an electride, count as an atom's unless the density has a maximum there."], "structure": {"cell": {"a": 9.541, "c": 5.369}, "sites": [["Ba", "2a", 0, 0, 0], ["Ag", "8i", 0.3489, 0, 0], ["Ag", "8j", 0.2727, 0.5, 0], ["Al", "8f", 0.25, 0.25, 0.25]], "relaxed_in": "r²SCAN", "starting_structure": "a calculated one from the Alexandria database"}, "values": {"mean_charges_e": {"Ba": 1.2, "Ag": -0.5, "Al": 0.7}, "charges_of_unlike_sites_e": {"Ag1": -0.33, "Ag2": -0.67}, "mean_basin_volumes_Å3": {"Ba": 23.9, "Ag": 20.8, "Al": 13.4}}, "ground_state": {"method": "r²SCAN", "program": "our DFT code", "energy_above_hull_meV_per_atom": 33, "magnetic_order": "none"}, "run_times": {"this_property": ["Our DFT code, r²SCAN single point with Bader charges (13 atoms, 360 k-points): 40 s on 4 vCPUs (AMD EPYC)."]}}